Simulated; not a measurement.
{"reaction": "[Cr(C₂H₄NO₂)(H₂O)₄]²⁺ + C₂H₄NO₂⁻ ⇌ [Cr(C₂H₄NO₂)₂(H₂O)₂]⁺ + 2 H₂O", "what": "Binding of C₂H₄NO₂⁻, to give Cr(III) with 2 × glycinate, at a net charge of +1", "ligand": {"name": "glycinate", "as_a_neutral_molecule": "C₂H₅NO₂", "SMILES_without_its_movable_protons,_and_with_its_donors_numbered": "[NH2:1]CC([O-:2])=[O:3]"}, "about": "An equilibrium in water at 25 °C and infinite dilution, of the sort that decides what wet etches, cleans and polishes dissolve and keep in solution. A complex here has one central atom, and is given in its lowest form found, with whatever number of bound waters that has. Ions and ligands are crossed to fill series, so many of these species would really precipitate, polymerise or react further, or form too slowly to be seen, and none of that is considered.", "series": ["Binding of C₂H₄NO₂⁻, to give M(III) with 2 × glycinate, at a net charge of +1", "Binding of L, with a charge of −1, to give Cr(III) with 2 × L, at a net charge of +1", "Binding of C₂H₄NO₂⁻, to give Cr(III) with n × glycinate, at a net charge of +3 − n"], "method": {"solvent": "There are two models of the water, both inside a continuum. The fuller one gives each solute 12 explicit outer waters, beyond any that are bound to its centre. The other has no outer waters. The continuum has no hydrogen bonds, and hydrates small or highly charged ions too weakly, so without outer waters a reaction that neutralises charge is often too favourable by many powers of ten.", "structures": "The learned potential OrbMol-v2, with a cheap continuum and corrections from DFT, searched the number of bound waters, the donors, the protons' places, the shape and the conformation. The lowest forms were then relaxed in B3LYP-D4 by PySCF, in C-PCM water with SMD's radii, with def2-SVP on H to F, def2-TZVP on heavier atoms (less the main groups' f functions), and diffuse functions on N, chalcogens and halogens. They were ranked by their free energy in ωB97M-V, the main method, less 8 kJ/mol for each bound water, which is our estimate of its gain from outer waters. The lowest was given outer waters, as were any close second and any likely form with one or two more bound waters, which may last only among outer ones. The lowest of those was then taken, by that method and the potential's vibrations, or by DFT's own where those were in doubt. It's used in every method. The model with no outer waters uses the form from which that cluster was begun, which needn't be its own lowest. Except under its clusters, a species is described below as it is with no outer waters.", "outer_waters": "The learned potential searched about 250 arrangements of the outer waters on that form, and B3LYP-D4 relaxed the whole of the likeliest cluster in which the solute keeps its protons and ligands. Its vibrations are from one-sided differences of DFT's forces, less the potential's estimate of their anharmonic error. A solute X has the chemical potential of X(H₂O)₁₂, less that of (H₂O)₁₂ at a twelfth of the liquid's concentration. One minimum so stands for the liquid's many arrangements. Bound waters may come off as it relaxes, which leaves more than 12 outer ones, and those further ones are subtracted at water's own chemical potential. The solute's conformation isn't searched again among the waters, so it may keep an inner hydrogen bond that they would really open. A free ligand, or an ion with only water's ligands, usually has the mean of two or three independent searches. Any CCSD(T) value with outer waters is ωB97M-V's, plus what CCSD(T) changes in the reaction without them, in which each proton is for this counted as H₃O⁺ less H₂O. There is none if a species has another form among the waters.", "free_energies": "All methods share the terms for nuclear motion: a rigid rotor with B3LYP-D4's unscaled harmonic vibrations, from differences of its forces, with Grimme's free-rotor entropy for modes under about 100 cm⁻¹. Small imaginary wavenumbers, which waters' nearly free turns often give, count as real. The terms include the spin's multiplicity and the symmetry number, which for a complex and its clusters is that of its donors on the nearest ideal polyhedron, halved if it's chiral and its ligand isn't. A linear complex has the whole molecule's, if that is larger. Other forms, conformers and orbital degeneracy aren't counted. Solutes are at 1 mol/L, and water is the pure liquid.", "energies": "Final energies are single points by PySCF, in the def2-TZVPD basis with density fitting, in SMD's continuum of water at 25 °C, with SMD18's radii for Br and I and at least 2 Å for each metal. Elements past Kr have def2's scalar-relativistic core potentials, and there is no other relativity, no spin–orbit coupling and no counterpoise correction. The second continuum is C-PCM, with 1.2 times the van der Waals radii (1.32 Å for H, and at least 2.4 Å for metals) and no surface tensions. The values in a vacuum are on the same structures. There most ions with two or more negative charges don't bind their last electrons, which only the basis holds in. Open shells are unrestricted. Several fillings of the centre's open shell were tried where its levels lie close.", "water": "With outer waters, a water molecule's chemical potential is the step from (H₂O)₁₂ to (H₂O)₁₃, by the means of about 16 searches of each. Without them, it's that of one molecule in the continuum, at 55.34 mol/L.", "properties": "Charges, spins and Wiberg's bond orders are of ωB97M-V's orbitals in SMD, in intrinsic atomic orbitals that are built on the free atoms' Hartree–Fock orbitals. The frontier levels are that calculation's too, where the lowest empty one is often a diffuse state, and the dipole is about the centre of mass.", "tests": "Of 464 species that were searched again with twice the starts, 13 came out over 14 kJ/mol lower with outer waters, which is 2.5 powers of ten in a constant, and 13 as much higher. The largest fall was 25 kJ/mol. Of 925 searches of outer waters on ions that had several, 1 ended over 25 kJ/mol above their middle one, or the lower of two. Such a stray is left out, but wouldn't be noticed in a complex with a ligand, which nearly always has only one. In 189 reactions with no outer waters, ωB97M-V/def2-QZVPPD was 2.9 kJ/mol from the main method on average (4.2% of their free energies' mean size). In 189 reactions with no outer waters, ωB97M-V by Psi4 was 0.9 kJ/mol from the main method on average (1.3% of their free energies' mean size).", "runs": "The runs below include those on rival forms, whose warnings needn't apply to the forms that are used."}, "results": [{"model": "with 12 outer waters", "equation": "[Cr(C₂H₄NO₂)(H₂O)₄]²⁺ + C₂H₄NO₂⁻ ⇌ [Cr(C₂H₄NO₂)₂(H₂O)₂]⁺ + 2 H₂O", "known_error": "Against 553 binding constants that were measured, or follow from measured constants, ωB97M-V's values with 12 outer waters were 2.5 powers of ten off on average (50% of their mean size), with a mean error of +1.8. The other methods' average misses were: PBE0-D3(BJ) 3.3, r²SCAN-D4 2.9, CCSD(T) 2.5 (on 131). Between like-charged cases that differ only in the ion or the ligand, the 2741 changes were off by 67% of their measured mean size, and 92% of the 1754 of a power of ten or more had the right sign. Within one oxidation state, the 2708 changes were off by 67% of their measured mean size, and 92% of the 1736 of a power of ten or more had the right sign. The check of ωB97M-V, whose marks were 2 powers of ten, 50% and 85%, was missed. For the 172 with a ligand that we class, like this one, as binding by two donors, the mean error was +2.3, with a standard deviation of 1.8. For the 137 with this case's charges, the mean error was +1.3, with a standard deviation of 2.0. For the 16 with this ion, the mean error was +0.8, with a standard deviation of 3.0. For the 20 with this ligand, the mean error was +0.5, with a standard deviation of 1.9.", "scatter": "Independent searches of one solute's outer waters scatter by about 6 kJ/mol, which here is a standard deviation of about 1.5 in the value.", "log₁₀ K of binding": {"ωB97M-V": 8.5, "PBE0-D3(BJ)": 9.7, "r²SCAN-D4": 8.2}, "agreement": "The 3 methods agree in sign, and span 1.5, or 18% of ωB97M-V's value. They share the structures and the model of the water, whose errors aren't in that spread."}, {"model": "with no outer waters", "equation": "[Cr(C₂H₄NO₂)(H₂O)₄]²⁺ + C₂H₄NO₂⁻ ⇌ [Cr(C₂H₄NO₂)₂(H₂O)₂]⁺ + 2 H₂O", "known_error": "Against 553 binding constants that were measured, or follow from measured constants, ωB97M-V's values with no outer waters were 9.3 powers of ten off on average (185% of their mean size), with a mean error of +9.3. The other methods' average misses were: PBE0-D3(BJ) 10.0, r²SCAN-D4 10.1, LC-ωPBE-D3(BJ) 10.4, CCSD(T) 9.1 (on 188). Between like-charged cases that differ only in the ion or the ligand, the 2741 changes were off by 121% of their measured mean size, and 93% of the 1754 of a power of ten or more had the right sign. Within one oxidation state, the 2708 changes were off by 120% of their measured mean size, and 93% of the 1736 of a power of ten or more had the right sign. The check of ωB97M-V, whose marks were 2 powers of ten, 50% and 85%, was missed. For the 172 with a ligand that we class, like this one, as binding by two donors, the mean error was +9.8, with a standard deviation of 4.6. For the 137 with this case's charges, the mean error was +7.7, with a standard deviation of 4.2. For the 16 with this ion, the mean error was +14.1, with a standard deviation of 9.2. For the 20 with this ligand, the mean error was +7.0, with a standard deviation of 3.0.", "log₁₀ K of binding": {"ωB97M-V": 19.3, "PBE0-D3(BJ)": 20.2, "r²SCAN-D4": 19.7, "LC-ωPBE-D3(BJ)": 20.9}, "agreement": "The 4 methods agree in sign, and span 1.6, or 8% of ωB97M-V's value. They share the structures and the model of the water, whose errors aren't in that spread.", "in_another_continuum": {"ωB97M-V in C-PCM": 26.4}}], "free_energy's_parts_kJ_per_mol": {"ωB97M-V energy in a vacuum": -947.3, "ωB97M-V SMD solvation": 842.0, "B3LYP-D4 nuclear motion, with spin and symmetry": -4.7, "total with no outer waters": -110.0, "ωB97M-V change to the model with outer waters": 61.7, "total with 12 outer waters": -48.3}, "species": [{"species": "[Cr(C₂H₄NO₂)(H₂O)₄]²⁺", "spin": "quartet", "spins_tried": ["quartet"], "ωB97M-V_⟨S²⟩": 3.769, "coordination_number": 6, "shape": "octahedral", "opposite_each_other": ["H₂O and H₂O", "H₂O and amine N of C₂H₄NO₂", "H₂O and carboxyl O of C₂H₄NO₂"], "bonds_to_the_centre": [{"donor": "carboxyl O of C₂H₄NO₂", "B3LYP-D4_lengths_Å": [1.916], "ωB97M-V_bond_orders": [0.51]}, {"donor": "amine N of C₂H₄NO₂", "B3LYP-D4_lengths_Å": [2.051], "ωB97M-V_bond_orders": [0.43]}, {"donor": "H₂O", "B3LYP-D4_lengths_Å": [2.011, 2.012, 2.036, 2.037], "ωB97M-V_bond_orders": [0.34, 0.34, 0.3, 0.3]}], "ωB97M-V_charges_e": {"Cr": 1.56, "C₂H₄NO₂": -0.36, "H₂O, on average": 0.2}, "ωB97M-V_spin_on_the_centre": 2.97, "most_positive_proton": {"on": "O", "ωB97M-V_charge_e": 0.452, "B3LYP-D4_bond_length_Å": 0.974}, "ωB97M-V_levels_eV": {"highest filled": -10.631, "lowest empty": -0.029}, "ωB97M-V_dipole_D": 21.55, "ωB97M-V_SMD_solvation_energy_kJ_per_mol": -1045.4, "B3LYP-D4_zero_point_energy_kJ_per_mol": 453.0, "symmetry_number": 1, "searched": {"relaxations by the learned potential": 528, "constitutions ranked by DFT": 64, "forms that DFT began to relax": 21}, "other_forms": [{"form": "[Cr(C₂H₅NO₂)(OH)(H₂O)₄]²⁺", "spin": "quartet", "shape": "octahedral", "donors": {"carboxyl O of C₂H₅NO₂": 1, "H₂O": 4, "OH": 1}, "the_ligands'_movable_protons_are_on": {"amine N": 1}, "free_energy_above_it_with_no_outer_waters_kJ_per_mol": {"ωB97M-V": 7.7, "PBE0-D3(BJ)": 8.0, "r²SCAN-D4": -2.5, "LC-ωPBE-D3(BJ)": 13.4}}], "forms_compared_with_outer_waters": {"about": "Each is from its own search, and as DFT left it. Their free energies are by ωB97M-V and the learned potential's vibrations, and are unsure by about 10 kJ/mol. ", "forms": [{"form": "[Cr(C₂H₄NO₂)(H₂O)₄]²⁺", "spin": "quartet", "shape": "octahedral", "donors": {"amine N of C₂H₄NO₂": 1, "carboxyl O of C₂H₄NO₂": 1, "H₂O": 4}, "free_energy_kJ_per_mol": 0}, {"form": "[Cr(C₂H₅NO₂)(OH)(H₂O)₄]²⁺", "spin": "quartet", "shape": "octahedral", "donors": {"carboxyl O of C₂H₅NO₂": 1, "H₂O": 4, "OH": 1}, "the_ligands'_movable_protons_are_on": {"amine N": 1}, "free_energy_kJ_per_mol": 1}]}, "its_clusters_with_outer_waters": [{"hydrogen_bonds_given_to_the_outer_waters": 8, "hydrogen_bonds_taken_from_them": 1, "ωB97M-V_charge_on_them_e": 0.68, "B3LYP-D4_bonds_to_the_centre_Å": {"carboxyl O of C₂H₄NO₂": [1.964], "amine N of C₂H₄NO₂": [2.072], "H₂O": [1.993, 1.997, 2.005, 2.008]}, "ωB97M-V_chemical_potential_less_that_with_no_outer_waters_kJ_per_mol": -67.5}]}, {"species": "C₂H₄NO₂⁻", "spin": "singlet", "most_positive_proton": {"on": "N", "ωB97M-V_charge_e": 0.298, "B3LYP-D4_bond_length_Å": 1.021}, "ωB97M-V_most_negative_donor's_charge_e": -0.8, "ωB97M-V_levels_eV": {"highest filled": -9.152, "lowest empty": 1.204}, "ωB97M-V_dipole_D": 8.14, "ωB97M-V_SMD_solvation_energy_kJ_per_mol": -314.9, "B3LYP-D4_zero_point_energy_kJ_per_mol": 174.2, "symmetry_number": 1, "searched": {"relaxations by the learned potential": 132, "constitutions ranked by DFT": 1, "forms that DFT began to relax": 1}, "its_clusters_with_outer_waters": [{"hydrogen_bonds_given_to_the_outer_waters": 0, "hydrogen_bonds_taken_from_them": 6, "ωB97M-V_charge_on_them_e": -0.44, "ωB97M-V_chemical_potential_less_that_with_no_outer_waters_kJ_per_mol": -21.5}, {"hydrogen_bonds_given_to_the_outer_waters": 0, "hydrogen_bonds_taken_from_them": 6, "ωB97M-V_charge_on_them_e": -0.46, "ωB97M-V_chemical_potential_less_that_with_no_outer_waters_kJ_per_mol": -17.7}, {"hydrogen_bonds_given_to_the_outer_waters": 0, "hydrogen_bonds_taken_from_them": 5, "ωB97M-V_charge_on_them_e": -0.42, "ωB97M-V_chemical_potential_less_that_with_no_outer_waters_kJ_per_mol": -10.9}]}, {"species": "[Cr(C₂H₄NO₂)₂(H₂O)₂]⁺", "spin": "quartet", "spins_tried": ["quartet"], "ωB97M-V_⟨S²⟩": 3.77, "coordination_number": 6, "shape": "octahedral", "opposite_each_other": ["H₂O and carboxyl O of C₂H₄NO₂", "H₂O and carboxyl O of C₂H₄NO₂", "amine N of C₂H₄NO₂ and amine N of C₂H₄NO₂"], "bonds_to_the_centre": [{"donor": "carboxyl O of C₂H₄NO₂", "B3LYP-D4_lengths_Å": [1.935, 1.935], "ωB97M-V_bond_orders": [0.47, 0.47]}, {"donor": "amine N of C₂H₄NO₂", "B3LYP-D4_lengths_Å": [2.078, 2.078], "ωB97M-V_bond_orders": [0.37, 0.37]}, {"donor": "H₂O", "B3LYP-D4_lengths_Å": [2.047, 2.049], "ωB97M-V_bond_orders": [0.29, 0.29]}], "ωB97M-V_charges_e": {"Cr": 1.49, "C₂H₄NO₂, on average": -0.43, "H₂O, on average": 0.18}, "ωB97M-V_spin_on_the_centre": 2.98, "most_positive_proton": {"on": "O", "ωB97M-V_charge_e": 0.448, "B3LYP-D4_bond_length_Å": 0.973}, "ωB97M-V_levels_eV": {"highest filled": -10.428, "lowest empty": 0.478}, "ωB97M-V_dipole_D": 22.37, "ωB97M-V_SMD_solvation_energy_kJ_per_mol": -456.7, "B3LYP-D4_zero_point_energy_kJ_per_mol": 506.0, "symmetry_number": 1.0, "searched": {"relaxations by the learned potential": 264, "constitutions ranked by DFT": 32, "forms that DFT began to relax": 9}, "other_forms": [{"form": "[Cr(C₂H₄NO₂)(C₂H₅NO₂)(OH)(H₂O)₂]⁺", "spin": "quartet", "shape": "octahedral", "donors": {"amine N of C₂H₄NO₂": 1, "carboxyl O of C₂H₄NO₂": 1, "carboxyl O of C₂H₅NO₂": 1, "H₂O": 2, "OH": 1}, "the_ligands'_movable_protons_are_on": {"amine N": 1}, "free_energy_above_it_with_no_outer_waters_kJ_per_mol": {"ωB97M-V": 28.5, "PBE0-D3(BJ)": 28.2, "r²SCAN-D4": 21.3, "LC-ωPBE-D3(BJ)": 33.4}}], "B3LYP-D4_harmonic_wavenumbers_cm⁻¹": "38 72 76 79 84 109 144 148 156 165 186 198 229 289 322 359 379 405 413 451 456 469 479 524 524 586 592 632 639 691 702 742 747 922 924 940 944 1057 1059 1107 1108 1161 1161 1313 1313 1324 1332 1369 1372 1417 1420 1576 1576 1592 1594 1676 1687 3084 3085 3147 3147 3473 3474 3540 3541 3728 3730 3803 3804", "B3LYP-D4_atoms_Å": "Cr 0.000 0.000 0.000; N 1.386 1.309 -0.826; C 1.162 2.657 -0.257; C -0.258 2.781 0.286; O -0.897 1.657 0.442; O -0.736 3.876 0.575; H 2.347 1.000 -0.658; H 1.261 1.326 -1.843; H 1.351 3.450 -0.993; H 1.846 2.810 0.591; N -1.375 -1.098 1.105; C -1.053 -0.952 2.542; C 0.401 -0.532 2.727; O 0.993 -0.079 1.659; O 0.948 -0.596 3.827; H -2.336 -0.800 0.917; H -1.316 -2.081 0.825; H -1.676 -0.155 2.975; H -1.248 -1.876 3.102; O -1.050 -0.084 -1.755; O 0.941 -1.712 -0.620; H -1.829 0.495 -1.824; H -1.325 -0.958 -2.081; H 1.744 -1.967 -0.135; H 1.148 -1.803 -1.566", "its_clusters_with_outer_waters": [{"hydrogen_bonds_given_to_the_outer_waters": 7, "hydrogen_bonds_taken_from_them": 4, "ωB97M-V_charge_on_them_e": 0.27, "B3LYP-D4_bonds_to_the_centre_Å": {"carboxyl O of C₂H₄NO₂": [1.958, 1.971], "amine N of C₂H₄NO₂": [2.079, 2.085], "H₂O": [1.979, 2.016]}, "ωB97M-V_chemical_potential_less_that_with_no_outer_waters_kJ_per_mol": -40.6}], "the_first_cluster's_B3LYP-D4_atoms_Å": "Cr 0.000 0.000 0.000; N 1.349 1.144 -1.094; C 1.324 2.545 -0.629; C 0.062 2.828 0.172; O -0.585 1.787 0.589; O -0.294 3.987 0.414; H 2.292 0.758 -1.020; H 1.086 1.096 -2.091; H 1.393 3.254 -1.464; H 2.177 2.732 0.042; N -1.248 -0.984 1.350; C -0.450 -1.522 2.469; C 0.942 -0.907 2.496; O 1.266 -0.174 1.484; O 1.716 -1.145 3.434; H -1.943 -0.305 1.688; H -1.760 -1.736 0.882; H -0.940 -1.354 3.439; H -0.320 -2.607 2.347; O -1.386 0.099 -1.410; O 0.658 -1.743 -0.772; H -2.022 0.871 -1.493; H -1.694 -0.676 -1.950; H 1.543 -2.078 -0.422; H 0.718 -1.752 -1.771; O 0.644 -1.682 -3.428; H 1.304 -2.152 -3.959; H 0.671 -0.728 -3.710; O -3.733 -0.527 -4.305; H -4.105 -0.991 -5.070; H -3.185 -1.192 -3.823; O -2.027 1.711 -4.343; H -2.322 2.041 -3.466; H -2.590 0.917 -4.478; O -3.050 4.138 0.082; H -3.243 5.001 -0.315; H -2.090 4.168 0.301; O -3.022 2.106 -1.764; H -3.929 1.742 -1.909; H -3.089 2.841 -1.106; O -2.844 1.478 2.146; H -3.640 1.667 1.626; H -2.102 1.794 1.585; O -5.330 0.839 -2.517; H -4.845 0.276 -3.167; H -5.692 0.219 -1.866; O -2.015 -2.070 -2.868; H -1.102 -2.096 -3.234; H -2.009 -2.713 -2.122; O -1.556 -3.480 -0.547; H -0.665 -3.071 -0.555; H -1.405 -4.436 -0.491; O 2.976 -2.668 0.024; H 2.911 -3.603 0.268; H 3.415 -2.226 0.797; O 4.155 -1.391 2.140; H 4.748 -1.963 2.650; H 3.373 -1.243 2.723; O 0.538 0.956 -3.935; H 1.073 1.345 -4.643; H -0.401 1.238 -4.115"}], "run_times": ["a search by a learned potential (OrbMol-v2, with a cheap continuum), with single points and forces by B3LYP-D4 in C-PCM water in PySCF, 3 runs (25 atoms): 868 to 1,341 s each on 8 vCPUs (AMD EPYC, Intel Xeon).", "relaxation of the likeliest forms by B3LYP-D4 in C-PCM water, in PySCF, 5 runs (25 to 31 atoms): 197 to 1,401 s each on 16 vCPUs (AMD EPYC, Intel Xeon).", "a search by a learned potential (OrbMol-v2, with a cheap continuum), with single points by B3LYP-D4 in C-PCM water in PySCF, 2 runs (3 to 9 atoms): 18 to 51 s each on 8 vCPUs (AMD EPYC).", "relaxation of the likeliest forms by B3LYP-D4 in C-PCM water, in PySCF, 2 runs (3 to 9 atoms): 17 to 30 s each on 4 vCPUs (AMD EPYC).", "vibrations by B3LYP-D4 in C-PCM water, in PySCF, 2 runs (3 to 9 atoms): 5 to 64 s each on 4 vCPUs (AMD EPYC, Intel Xeon).", "def2-TZVPD single points in PySCF, in four functionals in SMD water, and in ωB97M-V also in C-PCM and a vacuum, 9 runs (3 to 25 atoms): 11 to 2,156 s each on 4 vCPUs (AMD EPYC).", "vibrations by B3LYP-D4 in C-PCM water, in PySCF, 3 runs (22 to 25 atoms): 712 to 1,253 s each on 16 vCPUs (AMD EPYC, Intel Xeon).", "a search of outer waters by a learned potential (OrbMol-v2, with a cheap continuum), 6 runs (45 to 61 atoms): 724 to 1,562 s each on 32 vCPUs (AMD EPYC).", "relaxation with outer waters by B3LYP-D4 in C-PCM water, in PySCF, 3 runs (58 to 61 atoms): 1,052 to 1,390 s each on 32 vCPUs (AMD EPYC, Intel Xeon).", "def2-TZVPD single points in PySCF, in three functionals in SMD water, 3 runs (58 to 61 atoms): 1,107 to 1,364 s each on 32 vCPUs (AMD EPYC).", "vibrations with outer waters by B3LYP-D4 in C-PCM water, in PySCF, 12 runs (45 to 61 atoms): 1,414 to 3,258 s each on 32 vCPUs (AMD EPYC, Intel Xeon).", "relaxation with outer waters by B3LYP-D4 in C-PCM water, in PySCF, 3 runs (45 atoms): 525 to 1,038 s each on 16 vCPUs (AMD EPYC).", "def2-TZVPD single points in PySCF, in three functionals in SMD water, 3 runs (45 atoms): 602 to 894 s each on 16 vCPUs (AMD EPYC).", "a search by a learned potential (OrbMol-v2, with a cheap continuum), with single points and forces by B3LYP-D4 in C-PCM water in PySCF (31 atoms): 1,434 s on 16 vCPUs (AMD EPYC).", "def2-TZVPD single points in PySCF, in four functionals in SMD water, and in ωB97M-V also in C-PCM and a vacuum, 2 runs (28 atoms): 1,155 to 1,271 s each on 8 vCPUs (AMD EPYC).", "vibrations by B3LYP-D4 in C-PCM water, in PySCF (28 atoms): 1,369 s on 32 vCPUs (Intel Xeon)."]}